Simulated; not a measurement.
{"formula": "Ag3Ga(PO4)2", "space_group": "C2/m", "property": "Seebeck coefficient against doping and temperature", "of": {"carriers": "electrons"}, "method": {"name": "Boltzmann equation at a constant relaxation time, on HSE06's bands with spin–orbit coupling, as our own script fitted them to its levels and r²SCAN's", "program": "The DFT code and BoltzTraP2 26.3.1", "known_error": "In our only tests with gaps over 1 eV in r²SCAN, on three oxides and TiCoSb, whose gaps reach 2.2 eV, it fell short of all 14 measured coefficients, typically by a third."}, "notes": ["BoltzTraP2 interpolated the bands from 249 k-points that symmetry leaves distinct, and misses further points near the edges by about 1 meV.", "Each mass is that of one parabolic band with as many electrons and the same conductivity or Seebeck coefficient.", "The values without an axis are for grains of all orientations side by side. In so low a symmetry the axes are the conductivity's principal ones, which are found anew at each doping and temperature.", "While one sign of carrier conducts, the coefficient depends on how the relaxation time changes with energy, and not on its length. The second set of values has scattering in proportion to the density of states, which in doped crystals missed measurements by more, nearly always falling short, and sometimes had the wrong sign.", "The highest power factor is sought among the dopings of 10¹⁷ to 10²¹ per cm³ that give the coefficient the carriers' own sign, and leave the Fermi level within 0.5 eV of the gap.", "Doping only moves the Fermi level in the static crystal's bands, which is crude at 10²¹ per cm³. Phonon drag and polarons are left out, and whether the crystal can be so doped or so heated isn't calculated.", "The remaining notes are on the crystal's structure and ground state.", "r²SCAN puts Cu's and Ag's filled d levels too high, so such a compound's gap is typically 0.8 to 1.5 eV too narrow, and can close."], "caution": "Some of these results are doubtful; see the notes after them.", "values": {"net_doping_per_cm3": [1e+18, 1e+19, 1e+20, 1e+21], "seebeck_coefficient_microvolt_per_K": {"300 K": [-406, -215, -70, null], "600 K": [-497, -301, -127, null], "900 K": [-551, -354, -170, null]}, "seebeck_coefficient_with_scattering_by_density_of_states_microvolt_per_K": {"300 K": [-356, -171, -44, null], "600 K": [-446, -252, -87, null], "900 K": [-498, -302, -122, null]}, "seebeck_coefficient_by_axis_microvolt_per_K": {"best conducting": {"300 K": [-407, -216, -70, null], "600 K": [-498, -302, -128, null], "900 K": [-552, -355, -171, null]}, "second": {"300 K": [-406, -215, -70, null], "600 K": [-497, -301, -127, null], "900 K": [-550, -353, -169, null]}, "third": {"300 K": [-406, -215, -69, null], "600 K": [-496, -300, -126, null], "900 K": [-550, -353, -169, null]}}, "conductivity_over_relaxation_time_1e18_per_ohm_m_s": {"300 K": [0.055, 0.55, 5.2, null], "600 K": [0.053, 0.53, 5.0, null], "900 K": [0.051, 0.5, 4.9, null]}, "conductivity_over_relaxation_time_by_axis_1e18_per_ohm_m_s": {"best conducting": {"300 K": [0.064, 0.64, 6.1, null], "600 K": [0.062, 0.62, 6.0, null], "900 K": [0.06, 0.6, 5.8, null]}, "second": {"300 K": [0.058, 0.58, 5.5, null], "600 K": [0.056, 0.56, 5.3, null], "900 K": [0.053, 0.53, 5.1, null]}, "third": {"300 K": [0.042, 0.42, 4.0, null], "600 K": [0.041, 0.4, 3.8, null], "900 K": [0.039, 0.38, 3.7, null]}}, "fermi_level_above_the_conduction_band_bottom_eV": {"300 K": [-0.06, 0.01, 0.15, null], "600 K": [-0.17, -0.04, 0.13, null], "900 K": [-0.3, -0.12, 0.1, null]}, "conductivity_mass_in_electron_masses": {"300 K": [0.51, 0.52, 0.54, null], "600 K": [0.53, 0.54, 0.56, null], "900 K": [0.56, 0.56, 0.58, null]}, "seebeck_mass_in_electron_masses": {"300 K": [0.51, 0.51, 0.52, null], "600 K": [0.51, 0.51, 0.52, null], "900 K": [0.52, 0.52, 0.53, null]}, "highest_power_factor_over_relaxation_time_1e10_W_per_m_K2_s": {"300 K": 3.0, "600 K": 8.1, "900 K": 14}, "doping_at_that_power_factor_per_cm3": {"300 K": 3e+19, "600 K": 9e+19, "900 K": 2e+20}, "seebeck_coefficient_at_that_power_factor_microvolt_per_K": {"300 K": -130, "600 K": -137, "900 K": -138}, "gap_of_these_bands_eV": 3.15}, "structure": {"cell": {"a": 8.454, "b": 5.277, "c": 7.443, "beta": 95.47}, "sites": [["Ag", "2a", 0, 0, 0], ["Ag", "4i", 0.3493, 0, 0.8403], ["Ga", "2c", 0, 0, 0.5], ["P", "4i", 0.3351, 0, 0.3042], ["O", "4i", 0.2215, 0, 0.4496], ["O", "4i", 0.2455, 0, 0.1132], ["O", "8j", 0.055, 0.2632, 0.6851]], "relaxed_in": "r²SCAN", "starting_structure": "a calculated one, made by putting other elements into a structure from the Materials Project or the Crystallography Open Database and relaxing it with the learned potential PET-OMat"}, "ground_state": {"method": "r²SCAN", "program": "dft", "energy_above_hull_meV_per_atom": 14, "magnetic_order": "none"}, "notes_on_the_results": {"notes": ["The bands are r²SCAN's, corrected by a fit to HSE06's own levels at 41 k-points. Near the edges the fit misses a point that is left out of it by about 2 meV, on average.", "The bands have a gap of 3.15 eV, against a gap of 1.97 eV in r²SCAN with spin–orbit coupling.", "Within 0.3 eV of their bottom, the conduction bands have minima at Γ (one valley).", "A null Seebeck coefficient at one doping is where the Fermi level would lie over 0.5 eV beyond the gap, which wasn't calculated."]}, "run_times": {"this_property": ["r²SCAN+SOC single point with band energies, 6 runs (14 atoms, 63 k-points): from 14 s (bands at 11 k-points) to 36 s (bands at 72 k-points) on 16 vCPUs (Intel Xeon), summing to 2.4 min.", "Gaussian-process model of a hybrid's correction to the bands, 3 runs: 1 to 2 s each on 4 vCPUs (Intel Xeon), summing to 4 s.", "HSE06+SOC single point with band energies, 2 runs (14 atoms, 24 k-points, light settings): 85 s (bands at 12 k-points) and 2.3 min (bands at 18 k-points) on 16 vCPUs (Intel Xeon).", "BoltzTraP2, band interpolation and Boltzmann transport (14 atoms, 8 bands, 249 irreducible k-points): 6 s on 4 vCPUs (Intel Xeon).", "BoltzTraP2, band interpolation and search for valleys (14 atoms, 8 bands, 249 irreducible k-points): 3 s on 4 vCPUs (Intel Xeon).", "Together these used 99 vCPU-minutes."]}}